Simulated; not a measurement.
{"formula": "Pt2Ag3Au4", "space_group": "C2/m", "property": "optical response and colour of a metal", "method": {"name": "r²SCAN", "program": "dft", "known_error": "In our tests on 21 metals, its reflectance near 633 nm missed the measured one by 4 percentage points in the median, but by 19 to 28 in copper, TiN and AuAl₂, and in an earlier test by 38 in VN."}, "notes": ["The spectrum is that of independent particles, without local fields or spin–orbit coupling. The free electrons' damping isn't calculated, but taken as 0.1 eV. The transitions between bands are smeared by 0.1 eV, and their lifetimes, which would smooth peaks and dips, are left out.", "A reflectance is a flat surface's at normal incidence, and the colour is that of its mirror reflection in daylight. They and ε are means over polarisations. The film is free-standing and has that mean ε, and the sunlight is AM1.5G. The sphere is far smaller than the wavelength, and a value for a range is a mean over photon energy.", "r²SCAN puts the filled d bands of Ag and Au too high, so any transitions from them begin too low, in a true metal by some tenths of an eV.", "The lowest plasmon is taken as the first energy at which ε₁ rises through zero with an ε₂ under 2, or under 5 if that zero is sharp."], "values": {"unscreened_plasma_energy_of_free_electrons_eV": 5.77, "least_unscreened_plasma_energy_over_polarisations_eV": 5.41, "polarisation_of_plasmon_and_onset": "in the direction in which the crystal conducts best", "lowest_plasmon_eV": null, "interband_onset_eV": null, "reflectance_percent": {"450 nm": 54, "550 nm": 59, "633 nm": 63, "650 nm": 64}, "permittivity_at_633_nm": {"ε1": -9.0, "ε2": 15}, "interband_ε2": {"0.5 eV": 75, "0.75 eV": 43, "1 eV": 34, "1.25 eV": 24, "1.5 eV": 20, "2 eV": 15, "3 eV": 9.6, "5 eV": 5.1}, "plasmonic_quality_−ε1/ε2_at_633_nm": 0.58, "colour_CIELAB": {"L*": 82, "a*": 1, "b*": 5, "C*": 5}, "sunlight_absorbed_by_an_opaque_piece_percent": 32, "daylight_through_a_10_nm_film_percent": 29, "width_of_hyperbolic_range_eV": 0.0, "absorption_of_a_small_sphere_in_water_um2_per_um3": {"400 to 700 nm": 21, "700 to 1350 nm": 4.5}, "mean_interband_ε2_from_800_to_2500_nm": 36}, "structure": {"cell": {"a": 12.268, "b": 4.139, "c": 6.297, "beta": 108.5}, "sites": [["Pt", "4i", 0.3311, 0, 0.9969], ["Ag", "2a", 0, 0, 0], ["Ag", "4i", 0.1118, 0, 0.6692], ["Au", "4i", 0.2241, 0, 0.3289], ["Au", "4i", 0.4467, 0, 0.6728]], "relaxed_in": "r²SCAN", "starting_structure": "a calculated one from the Alexandria database"}, "ground_state": {"method": "r²SCAN", "program": "dft", "energy_above_hull_meV_per_atom": 30, "magnetic_order": "none"}, "notes_on_the_results": {"notes": ["The free electrons' plasma energy is 5.77 eV (6.3 at 50° from a, 5.6 at 32° from c and 5.4 along b). The plasmon is given for light polarised in the direction in which the crystal conducts best. That polarisation's ε₁ first rises through zero at 5.94 eV, but with an ε₂ of 4.1 that is too damped to count as a plasmon. With such a loss a zero counts only if its width is under a fifth of its energy, and this one's width is more than that energy. That polarisation has no plasmon up to 24 eV.", "For light polarised in the direction in which the crystal conducts best, the ε₂ of the transitions between bands is already over 1 at 0.3 eV, the lowest energy that is looked at, so no onset is given.", "At 633 nm, depending on the polarisation, the reflectance runs from 61 to 65%, a contrast of 5 points by the unrounded values.", "The absorption of a small sphere of it in water has no strong, clear peak between 0.5 and 5 eV, but rises to 81 μm² per μm³ by 5 eV. The sphere's plasmon needs ε₁ near −3.5 and a small ε₂.", "From 5.86 eV to 6.04 eV, ε₁ is negative for one polarisation and positive for another. But to count as hyperbolic it has to be larger in size than ε₂ in both, and no such range is 0.05 eV wide. Within that stretch it comes nearest at 5.93 eV, where ε is −0.06 + 4.1i along a and 0.06 + 4.3i along b."]}, "run_times": {"this_property": ["r²SCAN single point with independent-particle optics (9 atoms, 432 k-points, 142 bands, k·p interpolation between the k-points): 4.4 min on 4 vCPUs (AMD EPYC)."]}}